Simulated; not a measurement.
{"material": "amorphous SiO₂/largely crystalline HfO₂ with an oxide layer of 75% Sr and 25% Sn", "family": "dipole layers between amorphous silica and largely crystalline hafnia", "design": {"dopant": "Sr", "codopant": "Sn", "share": 25}, "added_cations_1e14_per_cm2": {"Sn": 1.81, "Sr": 5.44}, "method": "Learned potentials made this structure. NEP89 quenched the two films, and PET-MAD relaxed them, and then, with every mass set to 25 u, melted the middle of the stack at 5000 K, held it at 3200 K for 4.5 ps, cooled it to 1400 K in 9 ps and then to 100 K, and relaxed it. r²SCAN at 500 eV (PAW, Γ point, dipole correction) then relaxed it for up to 12 steps, towards 0.12 eV/Å. Atoms tagged 0 stayed where the potentials put them, and those tagged 2 moved as one body. The undoped stacks' and crystalline oxides' values were calculated beforehand in the DFT code, with the same PAW files. A threshold shift is the vacuum step of a blank, which is the same stack with a layer of HfO₂, less this stack's.", "check_against_measurements": "This method missed its check: for six elements, differences between mean shifts were 0.32 V off, where 0.25 was allowed and predicting no change gives 0.44. That supports a large change's direction, and not its size. The other quantities are unchecked. No measured shift was compared for Sn. Measured with Sr alone, in other stacks: the most negative of five caps of unknown dose (Kirsch et al., Applied Physics Letters, 2008), whose shifts were 0.25 to 0.6 V in size (Sivasubramani et al., VLSI Symposium 2007).", "limits": "There is no silicon channel, gate metal or fixed charge, and the layer was put at the interface by hand. The potentials have no explicit long-range electrostatics. PET-MAD's energies favour large dipoles more than r²SCAN's do, so it probably exaggerates differences between layers. The slab's free faces can set its gap. The melt's height is fixed by an assumed volume for each oxide, which the added thickness mostly repeats.", "note": "This is one small glass. Its step scatters from glass to glass by 0.6 to 1.2 V, depending on the layer, so only the mean of many is a prediction. A state's shares are as the DFT code divides it among the atoms, and another division would give other shares.", "zero_of_the_shifts": "The blank only adds HfO₂ to HfO₂, which should shift nothing, yet its vacuum step lies 0.26 ± 0.05 V from that of the stack with no layer, for an unknown cause. So the zero of these shifts is unsure by about that much, and those from the blank were mostly more negative than the measured ones.", "threshold_shift_of_all_cells_V": {"mean": -0.89, "standard_error": 0.088, "cells": 121, "mean_from_the_stack_with_no_layer": -0.623}, "r2SCAN": {"vacuum_step_hafnia_less_silica_eV": -1.3, "slab_gap_eV": 3.774, "highest_filled_state_shares": {"O": 0.94, "Si": 0.04, "Hf": 0.0, "Sr": 0.01, "Sn": 0.0}, "lowest_empty_state_shares": {"O": 0.59, "Si": 0.01, "Hf": 0.17, "Sr": 0.03, "Sn": 0.19}, "threshold_shift_V": -0.2, "largest_force_left_eV_per_angstrom": 0.107, "dopants": {"Sn": {"effective_coordination_number": 5.28, "oxygen_bond_angstrom": 2.031, "share_of_its_oxygens_on_Si": 0.09, "share_of_its_oxygens_on_Hf": 1.0}, "Sr": {"effective_coordination_number": 5.91, "oxygen_bond_angstrom": 2.575, "share_of_its_oxygens_on_Si": 0.5, "share_of_its_oxygens_on_Hf": 0.75}}, "Si_O_Si_bridges": 40, "oxygens_on_one_Si": 16, "O_O_bonds": 0}, "structure_from_the_learned_potentials": {"cell_angstrom": [10.5, 10.5, 29.0], "elements": "O Si O O O O Si O O O Si O O O Si O O Si O Si O Si O O O Si O Si Si O Si Si O O O O Si O O O O O Si O O O O O Si Si Si Si O O O O O O O O Si O O Si Si Si O O Si O Si O O Hf O Hf Hf Hf Hf O Hf O Hf Hf O O Hf O Hf O Hf O Hf O O Hf O O O Hf O Hf O O O O O O O O O O Hf O O O O O O O O O O O Hf Hf Hf O Hf O O Hf O O O O Hf O Hf O Hf O O O Sr O O Sr Sn Sr O O Sr O O O Sr Sn O O O Sr", "tags": "010100001001101001000101011101000010001111011110110101011011111010010011112211221221121212112222111112212221122121222111122212211112121112222121111111111111111111", "positions_angstrom": [[2.121, 7.28, 5.148], [6.929, 1.033, 11.464], [10.264, 1.556, 7.883], [6.537, 6.046, 15.154], [2.691, 8.242, 7.637], [8.355, 8.876, 6.702], [4.831, 10.38, 6.032], [0.05, 10.174, 5.922], [4.783, 3.708, 10.386], [6.27, 8.581, 8.27], [0.687, 0.964, 6.659], [1.359, 0.495, 11.61], [1.423, 2.504, 9.824], [10.127, 7.461, 5.519], [0.989, 9.899, 12.819], [0.096, 8.623, 7.935], [5.405, 4.219, 6.298], [6.485, 8.989, 9.891], [1.073, 3.748, 7.488], [0.381, 2.865, 8.642], [3.674, 9.359, 5.453], [8.516, 3.652, 10.563], [3.021, 3.514, 5.625], [8.008, 2.189, 11.057], [0.8, 4.905, 5.164], [2.454, 5.093, 16.591], [2.807, 5.231, 18.173], [4.628, 7.354, 11.554], [0.868, 6.426, 5.732], [4.99, 7.446, 13.144], [1.425, 3.586, 5.912], [3.498, 0.993, 8.254], [4.831, 1.484, 5.558], [4.603, 10.494, 7.624], [5.537, 1.806, 12.02], [6.742, 6.724, 6.541], [9.913, 8.779, 6.473], [4.023, 2.496, 7.856], [3.334, 0.776, 9.838], [0.706, 5.908, 12.016], [5.835, 0.879, 16.213], [7.27, 4.476, 9.945], [6.857, 8.356, 6.784], [3.022, 7.121, 11.61], [0.686, 8.47, 12.067], [9.644, 3.583, 9.404], [7.629, 8.24, 10.672], [1.055, 6.288, 7.35], [1.432, 7.192, 11.378], [5.736, 4.945, 9.939], [1.317, 7.613, 8.24], [5.175, 9.985, 16.735], [0.813, 2.128, 5.51], [0.651, 8.724, 15.424], [2.126, 0.716, 7.402], [3.026, 2.417, 11.922], [9.339, 6.022, 14.06], [6.137, 9.443, 5.788], [7.269, 0.153, 12.767], [1.278, 7.243, 9.785], [2.252, 1.523, 10.783], [0.245, 4.04, 13.893], [5.467, 6.1, 11.019], [5.452, 5.758, 6.911], [4.541, 3.086, 11.855], [3.242, 7.932, 6.12], [4.287, 6.706, 6.304], [6.588, 0.14, 10.139], [4.372, 2.923, 6.313], [5.309, 5.519, 8.518], [10.076, 5.155, 12.92], [9.073, 4.454, 11.85], [3.706, 2.3, 18.69], [7.481, 7.701, 16.739], [2.588, 3.452, 21.831], [4.338, 4.866, 22.317], [2.362, 9.679, 15.984], [9.628, 5.498, 19.276], [4.338, 10.113, 22.33], [6.092, 5.978, 22.036], [6.011, 8.788, 19.758], [9.587, 3.448, 21.835], [0.838, 4.863, 22.317], [2.61, 0.498, 19.196], [4.83, 7.247, 19.766], [2.588, 0.726, 22.034], [9.492, 9.41, 19.441], [4.337, 8.739, 23.802], [0.108, 2.006, 17.856], [7.834, 3.49, 23.79], [4.093, 2.21, 16.63], [7.481, 7.402, 19.439], [9.589, 2.197, 23.419], [2.587, 8.7, 21.847], [4.335, 3.494, 23.788], [0.839, 10.112, 22.33], [4.619, 4.209, 12.993], [9.254, 0.875, 18.648], [1.375, 2.189, 19.485], [9.793, 4.456, 15.718], [10.264, 2.37, 15.915], [7.84, 4.864, 22.32], [0.838, 6.298, 23.848], [4.276, 10.075, 20.172], [4.339, 1.055, 23.847], [6.085, 3.454, 21.833], [6.086, 8.701, 21.847], [2.39, 3.479, 16.331], [7.922, 4.855, 20.177], [0.839, 1.054, 23.849], [0.841, 3.492, 23.788], [6.29, 3.771, 18.382], [2.588, 7.445, 23.426], [0.938, 5.709, 16.395], [7.844, 6.298, 23.85], [9.588, 0.721, 22.039], [6.09, 0.726, 22.036], [7.71, 10.047, 20.223], [9.882, 3.967, 18.006], [4.366, 4.704, 20.26], [6.188, 9.136, 17.689], [9.59, 5.976, 22.032], [9.586, 8.697, 21.845], [4.338, 6.299, 23.846], [6.083, 5.66, 19.488], [7.837, 10.111, 22.332], [6.089, 2.202, 23.417], [7.503, 8.802, 15.174], [2.658, 3.814, 19.639], [10.429, 7.359, 19.094], [0.892, 4.953, 20.163], [2.589, 2.202, 23.416], [3.889, 10.495, 17.612], [2.587, 5.978, 22.032], [5.0, 3.721, 15.68], [0.91, 9.963, 20.064], [4.835, 5.736, 14.266], [7.839, 1.052, 23.852], [9.59, 7.444, 23.426], [0.838, 8.739, 23.802], [6.09, 7.447, 23.428], [3.371, 5.92, 15.547], [7.834, 8.738, 23.804], [2.078, 8.335, 17.558], [1.458, 2.086, 14.127], [2.315, 9.843, 13.748], [5.013, 8.685, 10.724], [7.34, 2.207, 19.844], [6.566, 4.519, 16.563], [8.506, 8.339, 12.905], [4.396, 9.075, 15.642], [1.472, 0.536, 17.416], [4.837, 10.066, 13.478], [10.195, 0.013, 13.517], [8.018, 3.598, 15.671], [9.018, 6.24, 16.981], [2.419, 7.358, 19.748], [0.242, 7.614, 16.98], [6.155, 6.229, 17.565], [3.233, 1.08, 15.316], [9.106, 8.876, 17.512], [8.332, 0.684, 15.04]]}, "structure_after_r2SCAN": {"cell_angstrom": [10.5, 10.5, 29.0], "elements": "O Si O O O O Si O O O Si O O O Si O O Si O Si O Si O O O Si O Si Si O Si Si O O O O Si O O O O O Si O O O O O Si Si Si Si O O O O O O O O Si O O Si Si Si O O Si O Si O O Hf O Hf Hf Hf Hf O Hf O Hf Hf O O Hf O Hf O Hf O Hf O O Hf O O O Hf O Hf O O O O O O O O O O Hf O O O O O O O O O O O Hf Hf Hf O Hf O O Hf O O O O Hf O Hf O Hf O O O Sr O O Sr Sn Sr O O Sr O O O Sr Sn O O O Sr", "tags": "010100001001101001000101011101000010001111011110110101011011111010010011112211221221121212112222111112212221122121222111122212211112121112222121111111111111111111", "positions_angstrom": [[2.121, 7.28, 5.148], [7.077, 1.015, 11.381], [10.264, 1.556, 7.883], [6.831, 5.851, 14.79], [2.691, 8.242, 7.637], [8.355, 8.876, 6.702], [4.831, 10.38, 6.032], [0.05, 10.174, 5.922], [4.855, 3.648, 10.305], [6.27, 8.581, 8.27], [0.687, 0.964, 6.659], [1.37, 0.444, 11.571], [1.426, 2.472, 9.816], [10.127, 7.461, 5.519], [1.147, 9.832, 12.809], [0.096, 8.623, 7.935], [5.405, 4.219, 6.298], [6.561, 8.98, 9.862], [1.073, 3.748, 7.488], [0.381, 2.865, 8.642], [3.674, 9.359, 5.453], [8.576, 3.699, 10.555], [3.021, 3.514, 5.625], [8.111, 2.21, 11.0], [0.8, 4.905, 5.164], [2.841, 4.979, 16.463], [3.298, 5.158, 18.006], [4.713, 7.367, 11.5], [0.868, 6.426, 5.732], [5.125, 7.478, 13.066], [1.425, 3.586, 5.912], [3.498, 0.993, 8.254], [4.831, 1.484, 5.558], [4.603, 10.494, 7.624], [5.639, 1.722, 11.903], [6.742, 6.724, 6.541], [9.913, 8.779, 6.473], [4.023, 2.496, 7.856], [3.348, 0.725, 9.823], [0.846, 5.823, 11.944], [6.226, 0.835, 16.026], [7.321, 4.501, 9.937], [6.857, 8.356, 6.784], [3.119, 7.108, 11.56], [0.794, 8.404, 12.078], [9.69, 3.65, 9.388], [7.68, 8.201, 10.648], [1.055, 6.288, 7.35], [1.53, 7.145, 11.356], [5.775, 4.922, 9.915], [1.317, 7.613, 8.24], [5.606, 9.927, 16.553], [0.813, 2.128, 5.51], [1.175, 8.51, 15.247], [2.126, 0.716, 7.402], [3.107, 2.347, 11.85], [9.652, 5.924, 14.103], [6.137, 9.443, 5.788], [7.463, 0.148, 12.674], [1.311, 7.244, 9.778], [2.259, 1.474, 10.752], [0.445, 3.89, 13.745], [5.503, 6.057, 11.017], [5.452, 5.758, 6.911], [4.626, 2.985, 11.755], [3.242, 7.932, 6.12], [4.287, 6.706, 6.304], [6.729, 0.124, 10.061], [4.372, 2.923, 6.313], [5.309, 5.519, 8.518], [10.251, 5.066, 12.88], [9.126, 4.486, 11.855], [4.191, 2.243, 18.538], [7.981, 7.725, 16.748], [3.09, 3.449, 21.656], [4.84, 4.863, 22.142], [2.785, 9.599, 15.839], [10.106, 5.457, 19.104], [4.84, 10.11, 22.156], [6.595, 5.975, 21.862], [6.473, 8.821, 19.602], [10.089, 3.445, 21.66], [1.34, 4.861, 22.142], [3.087, 0.454, 19.037], [5.321, 7.259, 19.585], [3.09, 0.723, 21.86], [9.998, 9.374, 19.314], [4.839, 8.736, 23.627], [0.583, 1.948, 17.713], [8.336, 3.488, 23.615], [4.471, 2.112, 16.458], [7.942, 7.431, 19.178], [10.091, 2.194, 23.244], [3.089, 8.697, 21.672], [4.837, 3.491, 23.613], [1.341, 10.109, 22.156], [4.735, 4.077, 12.906], [9.741, 0.821, 18.509], [1.864, 2.144, 19.33], [10.131, 4.37, 15.646], [10.617, 2.298, 15.808], [8.342, 4.861, 22.146], [1.34, 6.295, 23.673], [4.78, 10.081, 19.998], [4.841, 1.052, 23.672], [6.587, 3.451, 21.658], [6.588, 8.698, 21.672], [2.727, 3.363, 16.228], [8.392, 4.884, 20.005], [1.341, 1.051, 23.674], [1.343, 3.49, 23.613], [6.744, 3.836, 18.197], [3.091, 7.442, 23.251], [1.318, 5.59, 16.337], [8.346, 6.295, 23.676], [10.09, 0.718, 21.864], [6.592, 0.723, 21.862], [8.204, 10.024, 20.062], [10.277, 3.852, 17.923], [4.852, 4.713, 20.086], [6.63, 9.166, 17.554], [10.092, 5.973, 21.858], [10.088, 8.694, 21.671], [4.84, 6.296, 23.671], [6.552, 5.665, 19.271], [8.339, 10.108, 22.158], [6.591, 2.199, 23.243], [7.881, 8.758, 15.145], [3.158, 3.763, 19.485], [10.908, 7.326, 18.972], [1.395, 4.923, 19.984], [3.091, 2.2, 23.242], [4.327, 10.442, 17.437], [3.089, 5.975, 21.857], [5.33, 3.628, 15.547], [1.403, 9.942, 19.912], [5.086, 5.671, 14.039], [8.341, 1.05, 23.677], [10.092, 7.441, 23.251], [1.341, 8.736, 23.627], [6.592, 7.444, 23.253], [3.703, 5.826, 15.397], [8.336, 8.735, 23.629], [2.518, 8.32, 17.448], [1.759, 1.993, 14.067], [2.557, 9.842, 13.598], [5.083, 8.701, 10.674], [7.893, 2.264, 19.62], [6.886, 4.527, 16.33], [8.664, 8.31, 12.86], [4.797, 9.007, 15.491], [1.942, 0.495, 17.233], [5.05, 10.074, 13.324], [10.396, -0.087, 13.589], [8.367, 3.508, 15.601], [9.448, 6.157, 16.957], [2.92, 7.286, 19.589], [0.716, 7.533, 16.862], [6.584, 6.264, 17.324], [3.649, 0.997, 15.102], [9.64, 8.854, 17.378], [8.595, 0.784, 14.945]]}, "run_times": ["melt and quench of 2 cells with the learned potential PET-MAD, 64 runs (162 atoms): 2,131 to 4,715 s each on 4 vCPUs (AMD EPYC, Intel Xeon).", "r²SCAN relaxation, 127 runs (162 atoms): 116 to 2,075 s each on 16 vCPUs (AMD EPYC, Intel Xeon).", "HSE06 single point, 3 runs (162 atoms): 518 to 958 s each on 16 vCPUs (AMD EPYC)."]}